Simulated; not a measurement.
{"formula": "LaPdGaAl2", "space_group": "Imm2", "property": "Bader charges", "method": {"name": "r²SCAN, with Bader's analysis of the density", "program": "our DFT code", "known_error": "In our tests on over 100 crystals, our DFT code's and VASP's mean charges of an element differed by 0.01 e in the median, and by about 0.3 e at most, in perchlorates, where our DFT code's match a calculation with all the electrons."}, "notes": ["Sites are numbered by element in the order of the structure's list, and are given only where an element's atoms differ by 0.05 e or more.", "A Bader charge is not an oxidation state: in a salt it's usually smaller, and in an alloy it also counts how the atoms share the space.", "Our own script averages the atoms' charges, and gives any maximum of the density on a bond between two like atoms of a non-metal or metalloid to those atoms.", "Electrons between the atoms, as in an electride, count as an atom's unless the density has a maximum there."], "values": {"mean_charges_e": {"La": 1.47, "Pd": -2.09, "Ga": -0.48, "Al": 0.55}, "charges_of_unlike_sites_e": {"Al1": 0.31, "Al2": 0.79}, "mean_basin_volumes_Å3": {"La": 22.7, "Pd": 27.9, "Ga": 20.4, "Al": 15.2}}, "structure": {"cell": {"a": 4.321, "b": 4.413, "c": 10.636}, "sites": [["La", "2a", 0, 0, 0], ["Pd", "2a", 0, 0, 0.3626], ["Ga", "2b", 0, 0.5, 0.2446], ["Al", "2a", 0, 0, 0.5949], ["Al", "2b", 0, 0.5, 0.7462]], "relaxed_in": "r²SCAN", "starting_structure": "a calculated one from the Alexandria database"}, "ground_state": {"method": "r²SCAN", "program": "our DFT code", "energy_above_hull_meV_per_atom": 66, "magnetic_order": "none"}, "run_times": {"this_property": ["Our DFT code, r²SCAN single point with Bader charges (5 atoms, 864 k-points): 29 s on 4 vCPUs (AMD EPYC)."]}}